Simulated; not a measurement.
{"formula": "VMo2B4", "space_group": "Immm", "property": "electric field gradients and quadrupole couplings", "method": {"name": "r²SCAN", "program": "dft", "known_error": "In our tests on 74 crystals, none a known magnet or with a U, 83 quadrupole couplings lay typically 10% from the measured ones, but small ones can be far off, and in four salts with nearly degenerate d orbitals Fe's Mössbauer splittings were mostly 1.6 to 3 times too large."}, "notes": ["The gradients are for atoms at rest. Vzz is the tensor's principal value of largest size. A coupling is the size of eQVzz/h, for the isotope's tabulated quadrupole moment Q (Stone, IAEA, INDC(NDS)-0833, 2021). A site's number counts its element's sites in the structure's order.", "The gradients are those of the magnetic state, whose order, uneven filling of the orbitals or slight distortion can give a site a gradient or an asymmetry that the structure's symmetry forbids. Where it makes a site's atoms differ, the largest is given. An NQR line leaves out the hyperfine field of that order, which would split it."], "caution": "Some of these results are doubtful; see the notes after them.", "structure": {"cell": {"a": 3.042, "b": 3.094, "c": 13.746}, "sites": [["V", "2a", 0, 0, 0], ["Mo", "4j", 0.5, 0, 0.1847], ["B", "4i", 0, 0, 0.4375], ["B", "4j", 0.5, 0, 0.37]], "relaxed_in": "r²SCAN", "starting_structure": "a guess, made by putting other elements into a structure that a learned potential had relaxed, and scaling its cell"}, "values": {"sites": {"V": {"Vzz_1e21_V_per_m2": 1.61, "asymmetry": 0.68, "isotope": "51V", "quadrupole_coupling_size_MHz": 2.03, "highest_NQR_line_MHz": 0.413}, "Mo": {"Vzz_1e21_V_per_m2": -2.97, "asymmetry": 0.04, "isotope": "95Mo", "quadrupole_coupling_size_MHz": 1.58, "highest_NQR_line_MHz": 0.474}, "B1": {"Vzz_1e21_V_per_m2": -0.3, "asymmetry": 0.07, "Vzz_axis": "along c (towards a neighbouring B)", "isotope": "11B", "quadrupole_coupling_size_MHz": 0.292, "highest_NQR_line_MHz": 0.146}, "B2": {"Vzz_1e21_V_per_m2": 0.23, "asymmetry": 0.25, "Vzz_axis": "along c", "isotope": "11B", "quadrupole_coupling_size_MHz": 0.229, "highest_NQR_line_MHz": 0.116}}}, "ground_state": {"method": "r²SCAN", "program": "dft", "energy_above_hull_meV_per_atom": 24, "magnetic_order": "antiferromagnetic", "kind_of_order_is_decided_in_this_method": false}, "notes_on_the_results": {"notes": ["By Löwdin's projections, B1's p orbital along the axis of Vzz holds 0.88 electrons, and the two across it 0.88 each on average; B2's p orbital along the axis of Vzz holds 0.88 electrons, and the two across it 0.87 each on average. These counts move charge from anions to cations, so they compare only between sites with like neighbours, and to about 0.03 electron. In our tests an imbalance of under 0.2 electron followed the gradient poorly.", "At V and Mo, a coarser mesh of k-points may change the gradient by up to a quarter, or by 0.04 × 10²¹ V/m² where it is small.", "The remaining notes are on the crystal's structure and ground state.", "The magnetic order is undecided, since the lowest states are too close to rank with confidence. Only some starts reach its moments, and DFT often gives such a metal moments that the real one lacks, so this one's may not be real."]}, "run_times": {"this_property": ["r²SCAN single point with electric field gradients, 2 runs (14 atoms, spin-polarised): 33 s (672 k-points) and 60 s (1,440 k-points) on 16 vCPUs (AMD EPYC).", "r²SCAN single point (14 atoms, 800 k-points, spin-polarised): 46 s on 16 vCPUs (AMD EPYC).", "Together these used 37 vCPU-minutes."]}}